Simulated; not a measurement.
{"formula": "C10H17Cl5ORuS2", "space_group": "P-1", "property": "band gap", "method": {"name": "HSE06, without phonons or spin–orbit coupling, but for the values that name the coupling", "program": "dft", "known_error": "In our tests on crystals of molecules or rare-gas atoms, HSE06's gap was 2 to 4.6 eV narrower than our G₀W₀'s and 3.8 narrower than one measured band gap, though 0.3 above one edge of absorption."}, "notes": ["If this gap lies between the filled and the empty d levels of Ru, excitations within that shell can absorb light far below it.", "Coordinates of k are in the reciprocal axes of the conventional cell."], "values": {"band_gap_eV": 4.11, "gap_type": "indirect", "valence_top_at": "zone-boundary point k = (0.5, 0, 0.5)", "conduction_bottom_at": "zone-boundary point k = (0.5, 0.5, 0)", "least_direct_gap_eV": 4.16, "least_direct_gap_at": "zone-boundary point k = (0.5, 0, 0.5)", "band_gap_with_spin_orbit_eV": 4.11}, "structure": {"cell": {"a": 8.663, "b": 9.349, "c": 11.181, "alpha": 74.92, "beta": 84.83, "gamma": 72.86}, "sites": [["Ru", "2i", 0.0737, 0.0667, 0.1139], ["H", "2i", 0.0136, 0.2711, 0.7469], ["H", "2i", 0.0197, 0.3693, 0.8637], ["H", "2i", 0.0503, 0.1349, 0.3771], ["H", "2i", 0.1454, 0.9748, 0.4979], ["H", "2i", 0.1997, 0.451, 0.2646], ["H", "2i", 0.2062, 0.6791, 0.6944], ["H", "2i", 0.2432, 0.2426, 0.4294], ["H", "2i", 0.261, 0.5033, 0.0402], ["H", "2i", 0.2792, 0.6001, 0.2791], ["H", "2i", 0.3209, 0.7444, 0.9288], ["H", "2i", 0.3354, 0.2158, 0.2199], ["H", "2i", 0.372, 0.0591, 0.4963], ["H", "2i", 0.3873, 0.7671, 0.0674], ["H", "2i", 0.4406, 0.4891, 0.1138], ["H", "2i", 0.4745, 0.9576, 0.1826], ["H", "2i", 0.5052, 0.878, 0.3432], ["H", "2i", 0.484, 0.8532, 0.6939], ["C", "2i", 0.0546, 0.6783, 0.1802], ["C", "2i", 0.1642, 0.0512, 0.4096], ["C", "2i", 0.2177, 0.5626, 0.2168], ["C", "2i", 0.2461, 0.1079, 0.0203], ["C", "2i", 0.2717, 0.5983, 0.64], ["C", "2i", 0.2973, 0.1265, 0.4158], ["C", "2i", 0.3053, 0.722, 0.0291], ["C", "2i", 0.3145, 0.5557, 0.0965], ["C", "2i", 0.4001, 0.1268, 0.2974], ["C", "2i", 0.4266, 0.9687, 0.274], ["O", "2i", 0.355, 0.1417, 0.9655], ["S", "2i", 0.0997, 0.8359, 0.0593], ["S", "2i", 0.2281, 0.9346, 0.2951], ["Cl", "2i", 0.0108, 0.3219, 0.147], ["Cl", "2i", 0.1336, 0.5892, 0.5361], ["Cl", "2i", 0.1574, 0.9751, 0.7512], ["Cl", "2i", 0.345, 0.4159, 0.7442], ["Cl", "2i", 0.4326, 0.6647, 0.5593]], "relaxed_in": "r²SCAN+rVV10", "starting_structure": "a measured one from the Crystallography Open Database"}, "ground_state": {"method": "r²SCAN+rVV10", "program": "dft", "energy_above_hull_meV_per_atom": 115, "band_gap_eV": 2.82, "magnetic_order": "none"}, "notes_on_the_results": {"notes": ["Spin–orbit coupling doesn't change the gap in r²SCAN on this structure, and so is taken not to change HSE06's."]}, "run_times": {"this_property": ["HSE06 single point with band energies (72 atoms, 12 k-points, bands at 7 k-points): 69 s on 32 vCPUs (Intel Xeon).", "r²SCAN single point, 2 runs (72 atoms): 9 s (12 k-points) and 20 s (60 k-points) on 16 vCPUs (AMD EPYC).", "r²SCAN single point with band energies, 2 runs (72 atoms, 12 k-points): 29 s (bands at 60 k-points) and 33 s (bands at 96 k-points) on 16 vCPUs (AMD EPYC).", "r²SCAN+SOC single point with band energies (72 atoms, 12 k-points, with a search for the band edges over many further k-points): 38 s on 16 vCPUs (AMD EPYC).", "Together these used 71 vCPU-minutes.", "Of these, the runs added for a study of the band edges with spin–orbit coupling (methods run: r²SCAN, r²SCAN+SOC) used 34 vCPU-minutes.", "A calculation may also rest on runs that weren't added for it."]}}